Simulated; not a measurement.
{"capacitor": "A film of wurtzite Al₀.₆₇Sc₀.₃₃N (0001), 8 cation planes thick, at the polar bulk's lattice, between Pt(111) electrodes, with Ti in place of the metal of the electrode's first plane at the top face", "model": "It's a periodic stack at 0 K, which starts as one domain with abrupt, coherent interfaces, though the search may move their outermost anions. One slab of the electrode joins the film's top to the next image's bottom, which shorts the capacitor. The cell's area is 27.6 Å², each plane has 3 of the film's cations, and the electrodes are strained onto it. The alloy is one ordered arrangement, with the same composition in every layer, and its rarer cations in zigzag chains of neighbours across the film, so its gap can differ from a random alloy's. Unless a change is named, the film starts stoichiometric, in whole bilayers. Polarisation is counted from the flat, layered form's, so it points to the metal-polar face.", "method": "Plane-wave PAW DFT in VASP 6.6.1 at 520 eV, with 6 irreducible k-points, Gaussian smearing of 0.15 eV and no spin. For each face the learned potential PET-MAD proposed structures, from a basin-hopping search of the registry and the outermost atoms' places, at one orientation of the electrode. Where it found several low ones, they were ranked by three DFT steps each, in a film of 6 cation planes whose middle was held as in the bulk. The whole stack's atoms and its third cell vector were then relaxed in r²SCAN+rVV10, with PET-MAD proposing the steps. Every other method is a single point on that structure. A barrier is the distance from the Fermi level to the film's band edge, extrapolated to its outermost cations along the straight line of the electrostatic potential at its middle's atoms, whose slope is the field. In a polar (001) fluorite that line is fitted with a tail from each face, which falls to 31% a plane, so its field is the one that the middle would have without the faces' distortions. r²SCAN+rVV10's edges are those of a crystal that repeats the film's middle, on a Γ-centred mesh and without spin–orbit coupling. Each other method's edges are those, moved by its difference from r²SCAN+rVV10 in the bulk. r²SCAN+rVV10, PBEsol, LDA and RPBE, whose gaps are too small, are each self-consistent in the whole stack, as is TASK, whose gap is wider. The values with HSE06's edges keep r²SCAN+rVV10's potential and Fermi level in the stack. The polarisation is the Berry phase of the crystal that repeats the middle, and the displacement field adds the electrons' response to the film's field, by PBEsol's optical permittivity. A layer's offset is null where it lacks a fifth or more of the bulk's anions. A contact is a pair within 1.2 times the sum of its covalent radii, and isn't a bond where anions lie between two metals.", "known_errors": "These ideal interfaces miss our marks against measured ones, which are rough, oxidised and full of defects. Our 52 barriers with HSE06's edges are a mean of 0.6 eV (28%) off, counting three that we couldn't calculate as wholly wrong, and their changes between electrodes 0.47 eV (94%), with 71% of signs right. In GaN the Fermi level always came out too near the valence band, by up to 1.2 eV. In our own tests, HSE06 in the whole stack differed from its edges alone by a mean of 0.15 eV, and by up to 0.7 (25%). An electrode twice as thick moved two stacks' barriers by up to 0.07 eV (3%), and Quantum ESPRESSO matched VASP's PBEsol barriers to a mean of 0.01 eV (under 1%). The barriers' changes on switching also miss our mark. Eight are a mean of 0.7 eV (130%) from measured ones, which is worse than guessing no change. SrRuO₃'s screening length on BaTiO₃ is 2.1 and 3.4 times two measured ones. An electrode twice as thick moved two stacks' changes by 0.05 eV (14 and 10%). The four built-in voltages that we checked against measurements were a mean of 1.3 V (about 190%) off, and two had the wrong sign. These energies have no measured values to be checked against. Faces of nearly the same energy can have very different barriers, and the search can miss a lower one. Between HfO₂, Hf₀.₅Zr₀.₅O₂ and ZrO₂ on one electrode, beyond the usual shift between those films, 30% of the barriers differed by over 0.25 eV (14% of their mean), and the worst by 2.5 eV, which can reverse the change on switching. So such a difference may come from the face that was found, and not from the film or electrode.", "numerical_checks": {"polarised_upwards": "The relaxation took 4 DFT points, and left a largest force of 0.028 eV/Å. A single point with spin ended with moments of up to 0.32 µB, on Ti, and an energy 0.063 eV a cell lower. A finer k-mesh moves PBEsol's barriers by up to 0.005 eV (0.2% of its gap), and the voltage across the film from -0.798 to -0.792 V (by 1%). Spin moves r²SCAN+rVV10's barriers by up to 0.010 eV (0.3% of its gap), and the voltage across the film from -0.855 to -0.849 V (by 1%).", "polarised_downwards": "The relaxation took 5 DFT points, and left a largest force of 0.023 eV/Å. A single point with spin ended with moments of up to 0.47 µB, on Ti, and an energy 0.067 eV a cell lower. A finer k-mesh moves PBEsol's barriers by up to 0.007 eV (0.2% of its gap), and the voltage across the film from -1.531 to -1.527 V (by 0%). Spin moves r²SCAN+rVV10's barriers by up to 0.008 eV (0.2% of its gap), and the voltage across the film from -1.736 to -1.737 V (by 0%)."}, "the_film's_bulk": {"lattice": "stress-free", "atoms_in_its_cell": 12, "that_cell's_r²SCAN+rVV10_edges_A": [5.636, 5.657, 4.96], "angles_deg": [90.0, 90.0, 119.9], "gaps_eV": {"r²SCAN+rVV10": 3.28, "PBEsol": 2.8, "LDA": 2.75, "RPBE": 2.94, "TASK": 3.93, "HSE06": 4.2}, "the_polar_phase's_r²SCAN+rVV10_polarisation_across_the_film_uC_per_cm2": 106.3, "its_PBEsol_optical_permittivity": 5.7}, "the_electrodes": {"crystal": "fcc Pt", "face": "Pt(111)", "r²SCAN+rVV10_bulk_a_b_c_A": [3.935, 3.935, 3.935], "principal_strains_to_fit_the_film_percent": [1.8, 1.3], "atomic_planes": 5, "atoms_in_its_first_plane": {"Pt": 4}}, "on_switching": {"about": "Each polarity has its own lowest interfaces, so these include any change in their bonding or registry, which a real electrode may not follow. The effective screening length is ε₀ times the barrier's change over the displacement field's, and is negative where that bonding outweighs the imperfect screening.", "the_bottom_electrode": {"electron_barrier_with_the_polarisation_pointing_away_less_towards_it_eV": {"r²SCAN+rVV10": -0.57, "PBEsol": -0.55, "LDA": -0.52, "RPBE": -0.55, "TASK": -0.58, "the_methods_agree_in_sign": "yes", "PBEsol_on_a_finer_k-mesh": -0.55, "r²SCAN+rVV10_with_spin": -0.57}, "r²SCAN+rVV10_effective_screening_length_A": -0.023}, "the_top_electrode": {"electron_barrier_with_the_polarisation_pointing_away_less_towards_it_eV": {"r²SCAN+rVV10": -0.31, "PBEsol": -0.19, "LDA": -0.16, "RPBE": -0.22, "TASK": -0.49, "the_methods_agree_in_sign": "yes", "PBEsol_on_a_finer_k-mesh": -0.19, "r²SCAN+rVV10_with_spin": -0.32}, "r²SCAN+rVV10_effective_screening_length_A": -0.013}, "built-in_voltage_as_the_top's_electron_barrier_less_the_bottom's_interpolated_to_no_displacement_field_V": {"r²SCAN+rVV10": -1.25, "PBEsol": -1.13, "LDA": -1.12, "RPBE": -1.14, "TASK": -1.45, "the_methods_agree_in_sign": "yes"}, "mean_of_the_two_electron_barriers_upwards_less_downwards_eV": {"r²SCAN+rVV10": -0.13, "PBEsol": -0.18, "LDA": -0.18, "RPBE": -0.16, "TASK": -0.04, "the_methods_agree_in_sign": "too close to tell"}, "energy_polarised_upwards_less_downwards_J_per_m2": {"r²SCAN+rVV10": 2.85, "PBEsol": 2.92, "LDA": 2.89, "RPBE": 3.06, "the_methods_agree_in_sign": "yes", "PBEsol_on_a_finer_k-mesh": 2.93, "r²SCAN+rVV10_with_spin": 2.85}, "r²SCAN+rVV10_voltage_on_the_top_electrode_that_would_make_both_equally_stable_to_first_order_V": -1.31}, "what_the_change_does": {"about": "These are against the same capacitor with no change. The changed face was searched afresh, so they include any change in its reconstruction or registry, which can outweigh a small change's own effect.", "without_the_change": "It stays polar, with 102% of the bulk's polarisation across its middle.", "polarised_upwards": {"outcome": "It stays polar, with 95% of the bulk's polarisation across its middle.", "shift_of_the_top's_electron_barrier_eV": {"r²SCAN+rVV10": -1.37, "PBEsol": -1.28, "LDA": -1.27, "RPBE": -1.27, "TASK": -1.51, "the_methods_agree_in_sign": "yes"}}, "polarised_downwards": {"outcome": "It stays polar, with 108% of the bulk's polarisation across its middle.", "shift_of_the_top's_electron_barrier_eV": {"r²SCAN+rVV10": -1.33, "PBEsol": -1.13, "LDA": -1.12, "RPBE": -1.17, "TASK": -1.63, "the_methods_agree_in_sign": "yes"}}}, "polarised_upwards": {"outcome": "It stays polar, with 95% of the bulk's polarisation across its middle.", "between_the_outermost_cation_planes_A": 17.25, "barriers_at_the_bottom_and_top_eV": {"HSE06's edges on r²SCAN+rVV10's line-up": {"for_electrons": [2.04, 1.19], "for_holes": [1.95, 2.81]}, "r²SCAN+rVV10": {"for_electrons": [1.71, 0.85], "for_holes": [1.38, 2.23]}, "PBEsol": {"for_electrons": [1.41, 0.61], "for_holes": [1.19, 1.99]}, "LDA": {"for_electrons": [1.37, 0.56], "for_holes": [1.18, 1.99]}, "RPBE": {"for_electrons": [1.5, 0.71], "for_holes": [1.24, 2.03]}, "TASK": {"for_electrons": [2.18, 1.22], "for_holes": [1.54, 2.5]}, "PBEsol_on_a_finer_k-mesh": {"for_electrons": [1.4, 0.61], "for_holes": [1.19, 1.98]}, "r²SCAN+rVV10_with_spin": {"for_electrons": [1.71, 0.86], "for_holes": [1.37, 2.22]}}, "upward_field_in_the_film_MV_per_cm": {"r²SCAN+rVV10": -5.0, "PBEsol": -4.6, "LDA": -4.7, "RPBE": -4.6, "TASK": -5.6}, "r²SCAN+rVV10_in_the_middle": {"upward_polarisation_of_its_structure_at_no_field_uC_per_cm2": 100.5, "upward_displacement_field_uC_per_cm2": 98.0, "strain_across_the_film_percent": -0.6}, "r²SCAN+rVV10_cation_planes_from_the_bottom": {"height_A": [0.0, 2.49, 4.96, 7.42, 9.88, 12.35, 14.81, 17.25], "cations'_offset_above_their_layer's_anions_A": [0.41, 0.47, 0.47, 0.47, 0.47, 0.47, 0.46, 0.47], "that_offset_in_the_bulk_A": [0.5, 0.5, 0.5, 0.5, 0.5, 0.5, 0.5, 0.5], "states_at_the_Fermi_level_per_eV_and_cation": [0.02, 0.0041, 0.00041, 0.0001, 0.00014, 0.00073, 0.0084, 0.059], "cations'_mean_Bader_charge_e": [2.23, 2.23, 2.23, 2.23, 2.23, 2.23, 2.23, 1.7]}, "r²SCAN+rVV10_interfaces": {"bottom": {"outermost_cations_to_the_electrode's_first_plane_A": 2.55, "that_plane's_buckling_A": 0.41, "outermost_non-metals'_heights_beyond_those_cations_A": {"N": [0.26, 0.47, 0.48]}, "contacts_from_the_film_to_the_electrode": [{"pair": "N–Pt", "per_nm2": 10.9, "shortest_and_mean_A": [2.09, 2.13]}, {"pair": "Sc–Pt", "per_nm2": 14.5, "shortest_and_mean_A": [2.64, 3.3]}, {"pair": "Al–Pt", "per_nm2": 21.7, "shortest_and_mean_A": [2.99, 3.03]}], "Bader_charge_of_the_electrode's_nearer_half_e_per_nm2": 0.0, "outermost_non-metals'_mean_Bader_charges_e": {"N": -1.84}, "search": "PET-MAD relaxed 192 structures, and DFT tried 4. In J/m² over the chosen one they had 0.00, 0.01, 0.24, 0.23 in r²SCAN+rVV10, roughly, and 0.00, 0.07, 0.19, 0.21 on PET-MAD."}, "top": {"outermost_cations_to_the_electrode's_first_plane_A": 2.41, "that_plane's_buckling_A": 0.63, "outermost_non-metals'_heights_beyond_those_cations_A": {"N": [-0.49, -0.48, -0.43]}, "contacts_from_the_film_to_the_electrode": [{"pair": "N–Ti", "per_nm2": 3.6, "shortest_and_mean_A": [2.7, 2.7]}, {"pair": "Al–Ti", "per_nm2": 21.7, "shortest_and_mean_A": [2.77, 2.81]}, {"pair": "Sc–Ti", "per_nm2": 25.3, "shortest_and_mean_A": [2.81, 3.49]}], "Bader_charge_of_the_electrode's_nearer_half_e_per_nm2": 1.58, "outermost_non-metals'_mean_Bader_charges_e": {"N": -2.24}, "search": "PET-MAD relaxed 192 structures, and DFT tried 2. In J/m² over the chosen one they had 0.00, 0.38 in r²SCAN+rVV10, roughly, and 0.00, 0.31 on PET-MAD."}}, "r²SCAN+rVV10_structure": {"formula": "N24Sc8Al16Ti4Pt16", "cell_A": [[5.636, 0.0, 0.0], [-2.818, 4.905, 0.0], [-2.313, 0.821, 31.193]], "atoms_x_y_z_A": "Pt 2.84 3.25 -4.85; Pt 4.14 0.81 -4.85; Pt 1.39 0.89 -4.83; Pt -0.03 3.31 -4.78; Pt 5.59 0.01 -2.81; Pt 4.28 2.33 -2.50; Pt 1.47 2.59 -2.49; Pt -0.22 4.90 -2.40; N 4.56 1.86 -0.48; N 1.75 3.07 -0.47; N 2.09 0.01 -0.26; Sc 5.58 0.01 -0.17; Al 2.82 1.68 0.08; Al 0.00 3.24 0.09; N 0.08 3.13 1.97; N 2.90 1.79 1.97; N 5.48 0.01 2.11; Sc 1.92 0.01 2.42; Al -0.96 1.68 2.53; Al 1.86 3.25 2.53; N 4.61 1.79 4.42; N 1.79 3.14 4.42; N 2.01 0.01 4.62; Sc 5.56 0.01 4.90; Al 0.01 3.23 4.99; Al 2.83 1.69 4.99; N 0.09 3.13 6.88; N 2.90 1.80 6.88; N 5.49 0.01 7.09; Sc 1.94 0.01 7.34; Al -0.96 1.70 7.46; Al 1.86 3.23 7.46; N 4.60 1.80 9.34; N 1.79 3.13 9.34; N 2.02 0.01 9.55; Sc 5.56 0.01 9.81; Al 0.01 3.24 9.92; Al 2.83 1.70 9.92; N 0.09 3.13 11.80; N 2.91 1.80 11.80; N 5.49 0.01 12.03; Sc 1.95 0.01 12.27; Al -0.96 1.70 12.39; Al 1.86 3.23 12.39; N -1.04 1.82 14.27; N 1.78 3.12 14.28; N 2.04 0.01 14.48; Sc 5.57 0.02 14.69; Al 2.83 1.69 14.86; Al 0.01 3.24 14.87; N 2.90 1.82 16.76; N 0.08 3.11 16.77; N 5.42 0.02 16.82; Al 1.87 3.28 17.23; Al 4.68 1.66 17.24; Sc 1.89 0.02 17.28; Ti 4.86 0.01 19.46; Ti 0.43 2.57 19.52; Ti 3.21 2.38 19.55; Ti 1.90 0.01 20.09; Pt 1.88 3.33 21.62; Pt 0.42 0.90 21.79; Pt 3.35 0.88 21.81; Pt -0.96 3.23 21.82; Pt 1.88 0.03 24.09; Pt 4.71 0.02 24.11; Pt 0.48 2.49 24.11; Pt 3.27 2.50 24.12"}}, "polarised_downwards": {"outcome": "It stays polar, with 108% of the bulk's polarisation across its middle.", "between_the_outermost_cation_planes_A": 17.54, "barriers_at_the_bottom_and_top_eV": {"HSE06's edges on r²SCAN+rVV10's line-up": {"for_electrons": [2.61, 0.88], "for_holes": [1.72, 3.46]}, "r²SCAN+rVV10": {"for_electrons": [2.27, 0.54], "for_holes": [1.14, 2.88]}, "PBEsol": {"for_electrons": [1.95, 0.42], "for_holes": [0.98, 2.51]}, "LDA": {"for_electrons": [1.9, 0.4], "for_holes": [0.99, 2.48]}, "RPBE": {"for_electrons": [2.05, 0.49], "for_holes": [1.02, 2.59]}, "TASK": {"for_electrons": [2.76, 0.73], "for_holes": [1.3, 3.34]}, "PBEsol_on_a_finer_k-mesh": {"for_electrons": [1.95, 0.43], "for_holes": [0.98, 2.5]}, "r²SCAN+rVV10_with_spin": {"for_electrons": [2.28, 0.54], "for_holes": [1.14, 2.87]}}, "upward_field_in_the_film_MV_per_cm": {"r²SCAN+rVV10": -9.9, "PBEsol": -8.7, "LDA": -8.5, "RPBE": -8.9, "TASK": -11.6}, "r²SCAN+rVV10_in_the_middle": {"upward_polarisation_of_its_structure_at_no_field_uC_per_cm2": -114.7, "upward_displacement_field_uC_per_cm2": -119.6, "strain_across_the_film_percent": 1.0}, "r²SCAN+rVV10_cation_planes_from_the_bottom": {"height_A": [0.0, 2.55, 5.05, 7.55, 10.06, 12.57, 15.06, 17.54], "cations'_offset_above_their_layer's_anions_A": [-0.6, -0.55, -0.55, -0.55, -0.56, -0.55, -0.54, -0.65], "that_offset_in_the_bulk_A": [-0.5, -0.5, -0.5, -0.5, -0.5, -0.5, -0.5, -0.5], "states_at_the_Fermi_level_per_eV_and_cation": [0.021, 0.0091, 0.00056, 0.00023, 0.00015, 0.0015, 0.011, 0.13], "cations'_mean_Bader_charge_e": [2.18, 2.23, 2.23, 2.22, 2.23, 2.23, 2.22, 2.15]}, "r²SCAN+rVV10_interfaces": {"bottom": {"outermost_cations_to_the_electrode's_first_plane_A": 2.4, "that_plane's_buckling_A": 0.09, "outermost_non-metals'_heights_beyond_those_cations_A": {"N": [-0.65, -0.65, -0.51]}, "contacts_from_the_film_to_the_electrode": [{"pair": "Al–Pt", "per_nm2": 7.2, "shortest_and_mean_A": [2.5, 2.52]}, {"pair": "Sc–Pt", "per_nm2": 14.5, "shortest_and_mean_A": [2.7, 3.1]}], "Bader_charge_of_the_electrode's_nearer_half_e_per_nm2": -5.89, "outermost_non-metals'_mean_Bader_charges_e": {"N": -2.18}, "search": "PET-MAD relaxed 192 structures, and DFT tried 4. In J/m² over the chosen one they had 0.00, 0.02, 0.01, 0.26 in r²SCAN+rVV10, roughly, and 0.00, 0.01, 0.03, 0.30 on PET-MAD."}, "top": {"outermost_cations_to_the_electrode's_first_plane_A": 2.42, "that_plane's_buckling_A": 0.08, "outermost_non-metals'_heights_beyond_those_cations_A": {"N": [0.27, 0.84, 0.86]}, "contacts_from_the_film_to_the_electrode": [{"pair": "N–Ti", "per_nm2": 25.3, "shortest_and_mean_A": [2.11, 2.26]}, {"pair": "Al–Ti", "per_nm2": 18.1, "shortest_and_mean_A": [2.62, 2.94]}, {"pair": "Sc–Ti", "per_nm2": 14.5, "shortest_and_mean_A": [2.68, 3.15]}], "Bader_charge_of_the_electrode's_nearer_half_e_per_nm2": 6.55, "outermost_non-metals'_mean_Bader_charges_e": {"N": -2.19}, "search": "PET-MAD relaxed 192 structures, and DFT tried 3. In J/m² over the chosen one they had 0.00, 0.23, 0.21 in r²SCAN+rVV10, roughly, and 0.00, 0.24, 0.29 on PET-MAD."}}, "r²SCAN+rVV10_structure": {"formula": "N24Sc8Al16Pt16Ti4", "cell_A": [[5.636, 0.0, 0.0], [-2.818, 4.905, 0.0], [-0.01, 0.91, 31.37]], "atoms_x_y_z_A": "Pt -1.78 3.96 -6.97; Pt 1.04 3.95 -6.97; Pt -0.38 1.50 -6.97; Pt 2.45 1.51 -6.95; Pt 1.04 0.70 -4.72; Pt -0.37 3.13 -4.71; Pt 2.46 3.15 -4.70; Pt 3.87 0.68 -4.69; Pt -0.38 4.77 -2.46; Pt 2.46 4.76 -2.40; Pt 1.05 2.30 -2.39; Pt 3.88 2.33 -2.36; Sc 0.80 4.90 -0.03; Al 3.69 3.22 0.01; Al 0.87 1.66 0.03; N -2.74 4.89 0.51; N 2.66 1.76 0.65; N -0.16 3.13 0.65; Al -0.09 3.23 2.52; Al 2.73 1.66 2.53; Sc 2.79 4.89 2.61; N 0.70 4.90 3.01; N 3.76 3.11 3.15; N 0.95 1.78 3.15; Al 3.69 3.21 5.02; Al 0.87 1.68 5.02; Sc 0.79 4.90 5.12; N -2.75 4.90 5.47; N 2.65 1.78 5.67; N -0.17 3.11 5.67; Al 2.73 1.68 7.53; Al -0.09 3.21 7.53; Sc 2.82 4.90 7.58; N 0.73 4.90 7.97; N 3.77 3.12 8.17; N 0.95 1.77 8.17; Al 3.69 3.22 10.04; Al 0.88 1.67 10.04; Sc 0.81 4.90 10.09; N -2.75 4.90 10.52; N 2.66 1.77 10.66; N -0.16 3.12 10.66; Al -0.09 3.23 12.52; Al 2.73 1.66 12.53; Sc 2.79 4.90 12.65; N 0.69 4.90 13.03; N 3.78 3.09 13.16; N 0.96 1.79 13.16; Al 3.69 3.20 15.01; Al 0.87 1.68 15.01; Sc 0.77 4.90 15.16; N -2.75 4.90 15.37; N 2.62 1.82 15.71; N -0.20 3.07 15.72; Sc -2.80 4.89 17.51; Al 2.79 1.66 17.56; Al -0.04 3.23 17.57; N 0.77 4.90 17.82; N 3.83 3.13 18.38; N 1.02 1.76 18.40; Ti 0.97 4.90 19.91; Ti -1.71 4.87 19.95; Ti -0.44 2.28 19.99; Ti 2.39 2.54 20.00; Pt -1.79 3.23 22.06; Pt -0.39 0.74 22.07; Pt 0.99 3.23 22.07; Pt 2.42 0.80 22.08"}}, "notes_on_the_results": {"doubts": ["With the film polarised upwards, the top electrode's plane 1, counted from the film, slid over the next by 1.6 Å, out of its crystal's stacking.", "With the film polarised downwards, the top electrode's plane 1, counted from the film, slid over the next by 1.6 Å, out of its crystal's stacking."]}, "run_times": ["r²SCAN+rVV10 relaxation of the film's bulk crystal in VASP (12 atoms): 1,844 s on 32 vCPUs (AMD EPYC).", "r²SCAN+rVV10, PBEsol, LDA, RPBE, TASK band edges of the film's bulk crystal in VASP (12 atoms): 82 s on 32 vCPUs (Intel Xeon).", "HSE06 band edges of the film's bulk crystal in VASP (12 atoms): 927 s on 32 vCPUs (AMD EPYC).", "r²SCAN+rVV10 Berry phases and PBEsol optical permittivity of the film's bulk crystal in VASP (12 atoms): 672 s on 32 vCPUs (AMD EPYC).", "r²SCAN+rVV10 relaxation of an electrode's bulk crystal in VASP (4 atoms): 309 s on 16 vCPUs (AMD EPYC).", "search for an interface's structure with the learned potential PET-MAD, 4 runs (44 atoms): 198 to 266 s each on 32 vCPUs (AMD EPYC, Intel Xeon).", "first relaxation of a capacitor with the learned potential PET-MAD, 15 runs (56 to 68 atoms): 12 to 23 s each on 8 vCPUs (AMD EPYC, Intel Xeon).", "r²SCAN+rVV10 relaxation of a capacitor in VASP, with steps from PET-MAD, 15 runs (56 to 68 atoms): 555 to 1,468 s each on 32 vCPUs (AMD EPYC, Intel Xeon).", "r²SCAN+rVV10 single point of a capacitor in VASP, with Bader charges by critic2, 3 runs (68 atoms): 460 to 496 s each on 32 vCPUs (AMD EPYC).", "PBEsol, LDA, RPBE single points of a capacitor in VASP, 3 runs (68 atoms): 360 to 465 s each on 32 vCPUs (AMD EPYC, Intel Xeon).", "PBEsol single point of a capacitor in VASP, 3 runs (68 atoms): 408 to 540 s each on 32 vCPUs (AMD EPYC).", "r²SCAN+rVV10 single point of a capacitor with spin in VASP, 3 runs (68 atoms): 982 to 1,112 s each on 32 vCPUs (AMD EPYC, Intel Xeon).", "TASK single point of a capacitor in VASP, 3 runs (68 atoms): 407 to 539 s each on 32 vCPUs (AMD EPYC, Intel Xeon).", "r²SCAN+rVV10 band edges and Berry phase of a crystal that repeats the film's middle in VASP, 3 runs (12 atoms): 88 to 129 s each on 32 vCPUs (AMD EPYC)."]}